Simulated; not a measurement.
{"formula": "Mg3Au13", "space_group": "P4mm", "property": "electric field gradients and quadrupole couplings", "method": {"name": "r²SCAN", "program": "dft", "known_error": "In our tests on 74 crystals, 83 quadrupole couplings of various elements lay typically 10% from the measured ones, and within 25% four times in five, though small ones can be far off."}, "notes": ["Spin–orbit coupling is left out, which can move the gradients at and beside Au. In our tests it moved some heavy elements' by next to nothing, and Bi's in Bi₂Se₃ by over half."], "caution": "Some of these results are doubtful; see the notes after them.", "values": {"sites": null}, "structure": {"cell": {"a": 4.093, "c": 16.555}, "sites": [["Mg", "1a", 0, 0, 0], ["Mg", "1a", 0, 0, 0.2537], ["Mg", "1b", 0.5, 0.5, 0.4996], ["Au", "1a", 0, 0, 0.5007], ["Au", "1a", 0, 0, 0.7481], ["Au", "1b", 0.5, 0.5, 0.0029], ["Au", "1b", 0.5, 0.5, 0.2487], ["Au", "1b", 0.5, 0.5, 0.7544], ["Au", "2c", 0.5, 0, 0.1261], ["Au", "2c", 0.5, 0, 0.3755], ["Au", "2c", 0.5, 0, 0.6229], ["Au", "2c", 0.5, 0, 0.8795]], "relaxed_in": "r²SCAN", "starting_structure": "a calculated one from the Materials Project"}, "ground_state": {"method": "r²SCAN", "program": "dft", "energy_above_hull_meV_per_atom": 6, "magnetic_order": "none"}, "notes_on_the_results": {"notes": ["The gradients are for atoms at rest. Vzz is the tensor's principal value of largest size, in 10²¹ V/m², and η its asymmetry. C_Q is the size of eQVzz/h, for ¹⁹⁷Au, which has spin 3/2 and Q = +547 mb (Stone, IAEA, INDC(NDS)-0833, 2021). A site's number counts its element's sites in the structure's order. None is given as a value, since a gradient at Au didn't settle.", "At Au1, Vzz = −14.1 along c and η = 0, so ¹⁹⁷Au has C_Q = 187 MHz and its NQR line at 93.4 MHz.", "The gradient at Au2 didn't settle, since its Vzz of about +0.93 changes by 1.12 on a coarser mesh of k-points.", "At Au3, Vzz = −11.3 along c and η = 0, so ¹⁹⁷Au has C_Q = 149 MHz and its NQR line at 74.7 MHz.", "At Au4, Vzz = −11.6 along c and η = 0, so ¹⁹⁷Au has C_Q = 153 MHz and its NQR line at 76.5 MHz. A coarser mesh of k-points changes it by 5%.", "The gradient at Au5 didn't settle, since its Vzz of about +1.27 changes by 1.05 on a coarser mesh of k-points.", "At Au6, Vzz = −9.79 at right angles to c and η = 0.14, so ¹⁹⁷Au has C_Q = 129 MHz and its NQR line at 65.0 MHz.", "At Au7, Vzz = +3.77 along c and η = 0.46, so ¹⁹⁷Au has C_Q = 49.9 MHz and its NQR line at 25.8 MHz.", "At Au8, Vzz = −6.97 at right angles to c and η = 0.35, so ¹⁹⁷Au has C_Q = 92.2 MHz and its NQR line at 47.0 MHz.", "At Au9, Vzz = −6.36 at right angles to c and η = 0.39, so ¹⁹⁷Au has C_Q = 84.1 MHz and its NQR line at 43.1 MHz.", "By Löwdin's projections, Au1's d orbitals hold 9.79 electrons, and dxy + dx²−y² − (dxz + dyz)/2 − dz² is +0.02, with z along the axis of Vzz; Au3's d orbitals hold 9.78 electrons, and dxy + dx²−y² − (dxz + dyz)/2 − dz² is +0.02, with z along the axis of Vzz; Au4's d orbitals hold 9.79 electrons, and dxy + dx²−y² − (dxz + dyz)/2 − dz² is +0.02, with z along the axis of Vzz. These counts move charge from anions to cations, so they compare only between sites with like neighbours, and to about 0.03 electron. A positive imbalance makes Vzz more positive, but uneven p orbitals, which aren't counted, often outweigh it.", "Vzz at other sites: Mg1 +0.03, Mg2 +0.03, Mg3 −0.02.", "At another element's site that isn't called unsure, a coarser mesh of k-points may change the gradient by up to a quarter, or by 0.04 × 10²¹ V/m² where it is small."]}, "run_times": {"this_property": ["r²SCAN single point with electric field gradients (16 atoms, 676 k-points, 800 eV cutoff): 64 s on 16 vCPUs (AMD EPYC).", "r²SCAN single point with electric field gradients (16 atoms, 324 k-points, 800 eV cutoff): 97 s on 4 vCPUs (AMD EPYC).", "r²SCAN single point (16 atoms, 324 k-points): 85 s on 4 vCPUs (AMD EPYC).", "Together these used 29 vCPU-minutes."]}}